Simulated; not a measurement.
{"film": "amorphous In–Ga–Zn oxide (In:Ga:Zn = 2:1:3)", "defect": "one added H", "method": "Plane-wave PAW DFT in VASP 6.6.1, with the potentials In_d, Ga_d_GW, Zn, O and H, at 450 eV, in a periodic amorphous cell of about 72 metal atoms, made self-consistent at the one k-point (¼, ¼, ¼). Each run begins with a rough one in PBEsol, which in a charged cell gives a BRMIX warning, as it starts from neutral atoms. Every run is a single point at a structure that r²SCAN relaxed in our DFT code, in a cell that a learned potential had quenched. A defect's structure is a minimum from a search about one site. It needn't be the lowest there, nor its charge the stable one. The cell has one defect for about 100 O, and a uniform background cancels any charge. Its O are matched to the perfect film's by the least movement, which also names any vacant site, and a distance from the defect is from the nearest of that site and its H. r²SCAN and LAK are meta-GGAs, and HSE06 is a screened hybrid. A shift is a core electron's binding energy, as XPS sees it, less its element's mean in the perfect cell. An initial-state shift has no hole, and is that of the depth of r²SCAN's 1s level, for the metals too. A shift with the hole comes from the cost in total energy of taking an electron from one atom's O 1s, In 3d, Ga 2p or Zn 2p shell and out of the cell, while the valence electrons relax, without spin, and the atoms and the other core electrons are held. That cost less the 1s level's depth is set against its mean over eight O, or two atoms of that metal, drawn at random from the perfect cell, and the difference is added to the initial-state shift. A defect's cell is aligned with the perfect one on the levels of the half of the atoms that lie furthest from the defect. The atoms described are any hydroxyl's O, the nearest metal to any H on metal and, where electrons are trapped, the nearby metal or pair of metals whose spheres gain most s electrons in r²SCAN. Beside an H, those must also match the metals that hold the electrons in our DFT code. If that leaves no O or no metal, the most changed one is added, which is that within 4 Å whose 1s level the defect moves most, up or down. In, Ga and Zn count as bonded to O within 2.65, 2.35 and 2.5 Å, and to H within 2.45, 2.2 and 2.25, and H to O within 1.3.", "film's_making": "The film is modelled by 7 cubic, periodic and stoichiometric cells of 162 atoms, with no surface and no hydrogen of their own. A learned potential cooled each from a melt, at 10 K/ps from 1,900 to 700 K, at no pressure. 3 more of this film's cells were dropped for beginning to crystallise. r²SCAN relaxed the cells to zero pressure, though a cube keeps a shear stress of about 1 GPa, and aged them: it put a vacancy (neutral, and +2) or a proton at each O, or a hydride beside each metal atom, relaxed, undid that and relaxed again, and kept any form that was over 0.04 eV lower with no O–O or metal–metal bond. A wider search can still find lower ones. A sputtered or ALD film isn't made so, and its structure may differ.", "known_errors": "An initial-state shift can have the wrong sign beside a defect: in our first 450 or so defects, r²SCAN's hole added 0.4 to 1.0 eV at a hydroxyl, and took 0.3 to 1.0 eV from a metal with trapped electrons, 0.2 ± 0.1 from a hydride's metal and 0.1 ± 0.2 from an O beside a vacancy. Beside a charged defect that was alone, with no free carriers, the shifts would be roughly 0.2 eV higher for each positive charge and lower for each negative one, which can be 100% of them, and that isn't added. The few drawn atoms leave the zero of the shifts with a hole unsure by about 0.04 eV, or 8% of a shift of 0.5 eV. In five defects' cells, a cutoff of 600 eV or four k-points moved r²SCAN's shifts by at most 0.01 eV, or 2% of their mean size. Between gases, such shifts were within about 5% of those of PySCF with all electrons, though each metal had only two or three gases. No larger cell was tried, and no second code has repeated a film.", "lab_check": "Against hydroxyls' measured O 1s shifts in eight crystalline hydroxides and oxyhydroxides, r²SCAN's were 14% (0.16 eV) off on average, mostly too small, which passes our bar of 25%. LAK's and HSE06's were 12% off. In amorphous InGaZnO₄, ZnGa₂O₄ and ZnAl₂O₄, seven separations of O 1s from a metal's line, less the same in that metal's own oxide, were 92% (0.23 eV) off in r²SCAN, which misses that bar, though the sources themselves scatter by 0.1 to 0.3 eV. The shifts of metal–metal bonds in GaSe and InSe had the right sign and were 33% too small, but are too few for a test. No shift at a vacancy or a hydride was checked.", "series": "XPS shifts: added H atoms in amorphous In–Ga–Zn oxide (In:Ga:Zn = 2:1:3)", "cell": {"name": "cell 1, site 117", "atoms_with_no_defect": "In24 Ga12 Zn36 O90", "side_Å": 12.56, "film's_density_g/cm³": 6.06}, "charge": "+1", "hydrogen_is": "a hydroxyl", "atoms_within_4_Å_of_the_defect_or_described_below,_by_their_numbers_in_this_cell,_xyz_in_Å": "H 162: 0.00 0.00 0.00; O 119: 0.40 0.88 0.20; O 106: -1.46 -0.55 -1.06; In 18: -1.22 1.52 -1.29; O 78: -0.66 -1.10 1.98; Zn 58: 2.40 0.44 0.48; In 1: 0.00 0.90 2.40; O 116: 2.19 -1.79 0.29; Zn 55: -2.97 -0.64 0.16; In 13: 0.58 -2.70 1.45; In 7: -0.92 -2.11 -2.29; O 117: 0.09 1.50 -2.94; O 84: -0.79 -3.20 -0.45; O 125: -3.07 1.33 0.06; O 132: 2.19 0.44 2.52; O 154: 3.09 0.75 -1.39; Zn 48: 1.85 1.84 -2.31; O 115: 0.91 -1.50 -3.04; Zn 62: 2.09 -2.30 -1.68; O 139: -1.99 1.64 2.61; O 91: -0.70 3.55 -0.98; O 99: 0.67 2.94 2.36; Zn 46: 0.40 3.80 0.72", "atoms": [{"line": "O 1s of atom 119", "is": "a hydroxyl's O", "neighbours_(and_how_many_O_each_metal_has)": "Zn at 2.07 Å (5 O), In at 2.23 Å (6 O), In at 2.30 Å (6 O); H at 0.986 Å", "from_the_defect_Å": 0.99, "in_the_perfect_film": "Zn at 2.01 Å (4 O), Zn at 2.09 Å (5 O), In at 2.16 Å (6 O), In at 2.30 Å (6 O)", "moved_from_there_Å": 0.79, "initial-state_shift_in_r²SCAN_eV": 0.4, "of_which_the_change_from_the_perfect_film_eV": 0.64, "shift_with_the_hole_eV": {"r²SCAN": 1.03, "LAK": 1.15, "HSE06": 1.02}}, {"line": "In 3d of atom 18", "is": "the most changed metal within 4 Å", "neighbours": "O at 2.09, 2.10, 2.12, 2.19, 2.30 and 2.30 Å; nearest metal Zn at 3.03 Å", "from_the_defect_Å": 2.33, "in_the_perfect_film": "O at 2.06, 2.12, 2.16, 2.17, 2.27 and 2.34 Å; nearest metal Zn at 3.05 Å", "moved_from_there_Å": 0.1, "initial-state_shift_in_r²SCAN_eV": -0.56, "of_which_the_change_from_the_perfect_film_eV": 0.38, "shift_with_the_hole_eV": {"r²SCAN": -0.49, "LAK": -0.53, "HSE06": -0.5}}], "other_atoms_within_4_Å": {"columns": "the atom (and its neighbours), its distance from the defect in Å, its initial-state shift in r²SCAN, and the change in that from the perfect film, in eV", "rows": ["O 106 (In2Zn) 1.88 -0.92 0.25", "O 78 (In2Zn) 2.36 -0.66 0.02", "Zn 58 (5 O) 2.49 -0.40 -0.14", "In 1 (6 O) 2.56 -0.73 -0.05", "O 116 (In2Zn2) 2.85 0.25 0.17", "Zn 55 (4 O) 3.04 -0.27 0.11", "In 13 (6 O) 3.12 0.10 0.07", "In 7 (5 O) 3.25 -0.12 0.02", "O 117 (In2Zn) 3.30 -0.68 0.18", "O 84 (In2Zn2) 3.32 0.21 -0.01", "O 125 (InZn3) 3.35 -0.28 0.12", "O 132 (InZn3) 3.36 -0.33 -0.06", "O 154 (InGaZn2) 3.47 -0.12 -0.06", "Zn 48 (4 O) 3.49 -0.02 0.07", "O 115 (In2Zn) 3.51 -0.30 0.05", "Zn 62 (4 O) 3.53 -0.20 0.06", "O 139 (In2Ga) 3.67 -0.42 0.00", "O 91 (In2Zn2, was In3Zn) 3.75 0.15 0.35", "O 99 (InZn2, was InZn3) 3.83 -0.73 0.28", "Zn 46 (4 O) 3.89 0.03 0.07"]}, "initial-state_shifts_in_r²SCAN_of_the_cell's_89_O_other_than_a_hydroxyl's": {"mean_change_from_the_perfect_film_of_the_12_within_4_Å_eV": 0.11, "greatest_eV": {"here": 0.69, "at_the_same_sites_in_the_perfect_film": 0.59}, "number_over_+0.8_eV": {"here": 0, "at_the_same_sites_in_the_perfect_film": 0}}, "rough_addition_to_the_shifts_beside_the_defect_if_it_were_alone,_with_no_background_or_free_carriers,_as_a_point_charge_in_the_film's_calculated_static_permittivity_eV": 0.18, "mean_seconds_for_one_hole_on_16_vCPUs,_with_the_last_two_starting_from_r²SCAN's_orbitals": {"the start in PBEsol": 212, "r²SCAN": 355, "LAK": 441, "HSE06": 2446}, "run_times": ["r²SCAN ground state, with core levels and field gradients, in VASP, 2 runs (162 to 163 atoms): 579 to 709 s each on 16 vCPUs (AMD EPYC, Intel Xeon).", "single points with a core hole in r²SCAN, then LAK, then HSE06, in VASP, 2 runs (163 atoms): 3,412 to 3,498 s each on 16 vCPUs (AMD EPYC, Intel Xeon).", "LAK ground state, with core levels and field gradients, in VASP (163 atoms): 675 s on 16 vCPUs (AMD EPYC).", "HSE06 ground state, with core levels and field gradients, in VASP (163 atoms): 3,706 s on 16 vCPUs (Intel Xeon)."]}